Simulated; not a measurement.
{"formula": "BaLa2Ru", "space_group": "Pmmn", "property": "Bader charges", "method": {"name": "r²SCAN, with Bader's analysis of the density", "program": "our DFT code", "known_error": "In our tests on over 100 crystals, our DFT code's and VASP's mean charges of an element differed by 0.01 e in the median, and by about 0.3 e at most, in perchlorates, where our DFT code's match a calculation with all the electrons."}, "notes": ["Sites are numbered by element in the order of the structure's list, and are given only where an element's atoms differ by 0.05 e or more.", "A Bader charge is not an oxidation state: in a salt it's usually smaller, and in an alloy it also counts how the atoms share the space.", "Our own script averages the atoms' charges, and gives any maximum of the density on a bond between two like atoms of a non-metal or metalloid to those atoms.", "Electrons between the atoms, as in an electride, count as an atom's unless the density has a maximum there."], "caution": "The crystal's structure or ground state is in some doubt; see the notes after the results.", "structure": {"origin_choice": 2, "cell": {"a": 4.391, "b": 5.535, "c": 12.764}, "sites": [["Ba", "2a", 0.25, 0.25, 0.1093], ["La", "2a", 0.25, 0.25, 0.4346], ["La", "2a", 0.25, 0.25, 0.7284], ["Ru", "2b", 0.25, 0.75, 0.384]], "relaxed_in": "r²SCAN", "starting_structure": "a calculated one from the Alexandria database"}, "values": {"mean_charges_e": {"Ba": 0.41, "La": 0.72, "Ru": -1.85}, "charges_of_unlike_sites_e": {"La1": 1.1, "La2": 0.35}, "mean_basin_volumes_Å3": {"Ba": 50.3, "La": 35.6, "Ru": 33.7}}, "ground_state": {"method": "r²SCAN", "program": "our DFT code", "energy_above_hull_meV_per_atom": 36, "magnetic_order": "ferromagnetic", "kind_of_order_is_decided_in_this_method": false}, "notes_on_the_results": {"notes": ["The remaining notes are on the crystal's structure and ground state.", "The magnetic order is undecided, since a rougher run with opposed spins, which are slight within the atomic spheres, ended near or below parallel spins and wasn't followed up. DFT often gives a metal weak moments that the real one lacks, so this one's may not be real."]}, "run_times": {"this_property": ["Our DFT code, r²SCAN single point with Bader charges, 2 runs (8 atoms, 288 k-points, spin-polarised): 3.4 to 6.7 min each on 16 vCPUs (AMD EPYC)."]}}